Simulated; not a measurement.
{"formula": "BaSr3Mg", "space_group": "C2/m", "property": "electric field gradients and quadrupole couplings", "method": {"name": "r²SCAN", "program": "dft", "known_error": "In our tests on 74 crystals, none a known magnet or with a U, 83 quadrupole couplings lay typically 10% from the measured ones, but small ones can be far off, and in four salts with nearly degenerate d orbitals Fe's Mössbauer splittings were mostly 1.6 to 3 times too large."}, "notes": ["The gradients are for atoms at rest. Vzz is the tensor's principal value of largest size. A coupling is the size of eQVzz/h, for the isotope's tabulated quadrupole moment Q (Stone, IAEA, INDC(NDS)-0833, 2021). A site's number counts its element's sites in the structure's order."], "caution": "Some of these results are doubtful; see the notes after them.", "values": {"sites": {"Ba": {"Vzz_1e21_V_per_m2": -4.19, "asymmetry": 0.67, "isotope": "137Ba", "quadrupole_coupling_size_MHz": 23.9, "highest_NQR_line_MHz": 12.8}, "Sr1": {"Vzz_1e21_V_per_m2": -2.06, "asymmetry": 0.01, "isotope": "87Sr", "quadrupole_coupling_size_MHz": 15.2, "highest_NQR_line_MHz": 2.53}, "Sr2": {"Vzz_1e21_V_per_m2": 3.16, "asymmetry": 0.59, "isotope": "87Sr", "quadrupole_coupling_size_MHz": 23.3, "highest_NQR_line_MHz": 3.77}, "Sr3": {"Vzz_1e21_V_per_m2": -0.64, "asymmetry": 0.61, "isotope": "87Sr", "quadrupole_coupling_size_MHz": 4.73, "highest_NQR_line_MHz": 0.763}, "Mg": {"Vzz_1e21_V_per_m2": -0.15, "asymmetry": 1.0, "isotope": "25Mg", "quadrupole_coupling_size_MHz": 0.739, "highest_NQR_line_MHz": 0.195}}}, "structure": {"cell": {"a": 22.7, "b": 4.282, "c": 10.816, "beta": 104.93}, "sites": [["Ba", "4i", 0.0987, 0, 0.0434], ["Sr", "4i", 0.2998, 0, 0.1958], ["Sr", "4i", 0.318, 0, 0.6114], ["Sr", "4i", 0.5032, 0, 0.6901], ["Mg", "4i", 0.0998, 0, 0.5557]], "relaxed_in": "r²SCAN", "starting_structure": "a calculated one from the Alexandria database"}, "ground_state": {"method": "r²SCAN", "program": "dft", "energy_above_hull_meV_per_atom": 40, "magnetic_order": "ferromagnetic", "kind_of_order_is_decided_in_this_method": false}, "notes_on_the_results": {"notes": ["The run for the nuclei lost most of the crystal's weak moments, so its values aren't those of the magnetic state.", "At Mg, a coarser mesh of k-points changes the gradient by 10%.", "At Ba, Sr1, Sr2 and Sr3, a coarser mesh of k-points may change the gradient by up to a quarter, or by 0.04 × 10²¹ V/m² where it is small.", "Where the asymmetry is near 1, Vzz's sign and axis say little.", "The remaining notes are on the crystal's structure and ground state.", "The magnetic order is undecided, since no order with opposed spins was tried. DFT often gives a metal weak moments that the real one lacks, so this one's may not be real."]}, "run_times": {"this_property": ["r²SCAN single point with electric field gradients, 2 runs (10 atoms, spin-polarised): 5.8 min (400 k-points) and 13 min (882 k-points) on 16 vCPUs (AMD EPYC)."]}}